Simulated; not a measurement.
{"step": "Al(N(CH3)2)Cl* → AlCl* + N(CH3)2*", "face": "θ-CuAl₂(101)", "about": "Part of a network of reactions for the thermal atomic layer deposition of CuAl2 on itself. The slab was cut from the crystal at rev-vdW-DF2's lattice (a = 6.044, c = 4.870 Å), and is 6.3 Å thick, with its lowest 42% of atoms held and Al and Cu outermost. In rev-vdW-DF2 its surface energy is 20% above that of the lowest face that was tried, (001), at chemical potentials midway between those of the film's equilibria with its two neighbouring solids. In rev-vdW-DF2's tests of this slab with Cl, CO and an adatom, a finer k-mesh than the energies' moved an energy of adsorption by up to 0.03 eV (2.5%), a wider cell (where the site was the same) by 0.01 eV (1.1%), and more held layers by 0.11 eV (10.4%), where the percentages are of those energies' mean size. By rev-vdW-DF2's static energies this ending would take up more Al even at the film's Al-poor limit, so a lone fragment here binds to a face that would probably be partly covered. The film is taken to be this form of the crystal, though it may grow in another, or be amorphous.", "method": "Plane-wave PAW DFT in our DFT code. rev-vdW-DF2 made the structures and vibrations, from starts that learned potentials proposed, and r²SCAN+rVV10, optB88-vdW and RPBE are single points on those structures. optB88-vdW is close kin to rev-vdW-DF2, so their agreement shows little, and RPBE has no dispersion, so it binds large fragments too weakly. A star marks what is adsorbed. Each fragment is alone in its cell on a clean face, where a film that grows is crowded and rough. Energies are electronic, with no zero-point energy unless they say so. The slab is Al48Cu24, with its lowest 30 atoms held, in a cell of 1.41 nm² by 22.5 Å, with a dipole correction. Its k-mesh is 2×2 shifted for structures and 3×3 shifted for energies, which are extrapolated from a Gaussian smearing of 0.2 eV. Each energy had a search for lower electronic states. rev-vdW-DF2's also tested for a magnet, and the other methods have spin only where it found one. Wavenumbers are with the slab held still, so by the reduced mass the stretch of a bond to one of its atoms is too low, by up to about half where that atom is much the lighter. Reactants and products are each at their lowest found, and apart, from runs that aren't among those timed here. Atoms count as bonded within 1.22 times the sum of their covalent radii plus 0.1 Å, and hollows of different stacking aren't told apart.", "search": "The learned potential PET-MAD began 18 scans and 40 guesses with the bonds half made, and refined the lowest, which it also tried at 24 other places. Another learned potential climbed from 32 copies of the lowest tops. DFT tried 3 of the lowest paths, and a lower one may exist. Moves between sites and conformers are taken to be faster than the step. One calculator jumped between all these structures, which is the likely cause of any warning on its trajectory's energy.", "known_errors": ["Against 15 barriers of small molecules on Ru, Rh, Ir and NiAl, derived from measurements (three are those of functionals that match molecular beams, one of them RPBE), the mean absolute error was 0.41 eV (46% of the mean size) in rev-vdW-DF2, 0.50 (55%) in r²SCAN+rVV10, 0.35 (39%) in optB88-vdW and 0.16 (18%) in RPBE. On average rev-vdW-DF2 put the 7 from the gas 0.56 eV (77%) too low, the 5 splittings on the surface 0.29 eV (31%) too low and the 3 recombinations 0.28 eV (22%) too high. In rev-vdW-DF2, 29 differences between them of over 0.2 eV (0.87 on average) were 58% off, and 86% had the right sign. So rev-vdW-DF2 missed our pass mark (0.2 eV and 25%, with differences under 50% off and 85% right in sign). RPBE met it. Trends between faces are barely tested. No measured case had a halogen, a precursor or a large ligand, or was on Mo or a silicide.", "In all 26 whole reactions that were checked against tabulated enthalpies (of metal halides, carbonyls and RuO₄), all four methods put the way from the gaseous precursor to the film too far uphill, by a mean 1.6 to 1.9 eV a molecule (47% to 57% of the mean size). Their spread doesn't show this error, and how it's shared among the steps is unknown.", "A random 162 steps were searched again on PET-MAD alone, about three times as hard and from another seed. In rev-vdW-DF2 its top was over 0.1 eV lower (about 14% of a typical barrier) in 24, and that much higher in 11. Only 10 of the lower ones were converged saddles that lead to the products, and those were at most 0.5 eV lower.", "As a test of the program alone, VASP made r²SCAN+rVV10 single points on the same structures for 1099 steps of smaller fragments without spin. Its barriers differed from our DFT code's by a mean 0.004 eV (0.6% of their mean size), and by at most 0.03."], "outcome": "The top is a saddle that was converged on DFT's forces, with a negative curvature along its mode. DFT relaxations from its two sides gave the structures before and after it. Those could stop at 0.05 eV/Å, so either may be a shelf and no true minimum.", "top_above_the_reactants_eV": {"rev-vdW-DF2": 0.71, "r²SCAN+rVV10": 0.9, "optB88-vdW": 0.73, "RPBE": 0.53, "range": "0.37 eV, 52% of their mean size (0.19 eV without RPBE)"}, "reaction_energy_eV": {"rev-vdW-DF2": 0.24, "r²SCAN+rVV10": 0.18, "optB88-vdW": 0.29, "RPBE": 0.1, "range": "0.19 eV, 94% of their mean size (0.11 eV without RPBE)", "signs": "agree"}, "rates": {"about": "By transition-state theory, at kT/h over the highest in free energy of the top and the two sides, with no tunnelling, diffusion or count of equivalent paths. Where two fragments meet, a constant is per site, and is to be multiplied by both coverages. The adsorbate's atoms vibrate harmonically on a rigid slab, with imaginary modes and those under 50 cm⁻¹ raised to that, which understates the entropy of what is loosely bound.", "°C": [200, 300, 400], "forward": {"rev-vdW-DF2_zero_point_change_to_the_top_eV": -0.05, "rev-vdW-DF2_prefactor_over_the_top_at_300_°C_per_s": "1.4e+13", "log10_rate_constant_per_s": {"rev-vdW-DF2": [6.0, 7.3, 8.2], "r²SCAN+rVV10": [4.0, 5.6, 6.8], "optB88-vdW": [5.8, 7.1, 8.1], "RPBE": [7.9, 8.9, 9.6], "range": [3.9, 3.3, 2.8], "range_without_RPBE": [2.0, 1.7, 1.4]}}, "backward": {"rev-vdW-DF2_zero_point_change_to_the_top_eV": -0.02, "rev-vdW-DF2_prefactor_over_the_top_at_300_°C_per_s": "4.8e+12", "log10_rate_constant_per_s": {"rev-vdW-DF2": [7.8, 8.7, 9.3], "r²SCAN+rVV10": [5.2, 6.5, 7.4], "optB88-vdW": [8.2, 9.0, 9.6], "RPBE": [8.3, 9.1, 9.7], "range": [3.1, 2.6, 2.3], "range_without_RPBE": [3.0, 2.5, 2.2]}}}, "in_rev-vdW-DF2": {"apart": {"Al(N(CH3)2)Cl*": "Al to 1 Al and 1 Cu; N to 1 Al", "AlCl*": "Al to 5 Al and 1 Cu", "N(CH3)2*": "N to 1 Al and 1 Cu"}, "along_the_path": {"before": {"eV_against_the_top_on_the_structures_mesh": -0.51, "parting_Al1–N6_Å": 1.99, "bonded": "Al to 3 Al and 1 Cu; N to 1 Al"}, "top": {"eV_against_the_top_on_the_structures_mesh": 0.0, "parting_Al1–N6_Å": 3.06, "bonded": "Al to 5 Al and 1 Cu; N to 1 Al"}, "after": {"eV_against_the_top_on_the_structures_mesh": 0.0, "parting_Al1–N6_Å": 3.36, "bonded": "Al to 5 Al and 1 Cu; N to 1 Al"}}, "at_the_top": {"bonds_to_the_slab_Å": {"Al1–Cu(s)": [2.49], "Al1–Al(s)": [2.81, 2.83, 3.03, 3.05, 3.09], "N6–Al(s)": [1.83]}, "own_bonds_Å": {"C2–N6": 1.45, "N6–C7": 1.46, "Al1–Cl11": 2.15}, "bader_charge_e": -0.49, "bader_charges_e": {"Al1": 1.02, "C2": 0.34, "N6": -1.38, "C7": 0.33, "Cl11": -0.81}, "work_function_eV": {"clean": 4.6, "with_it": 4.73}, "d_band_centre_of_the_bonded_atoms_when_clean_eV": -3.3, "largest_move_of_a_slab_atom_Å": 0.46, "wavenumbers_cm-1": "14i 40 76 81 100 111 121 178 199 222 245 282 300 471 509 935 1035 1061 1105 1140 1226 1382 1401 1407 1419 1430 1450 2867 2871 2917 2924 2952 2957", "structure_Å": "Al1 0.00 0.00 1.14; C2 2.56 2.13 2.62; H3 3.13 1.44 1.97; H4 2.29 1.59 3.54; H5 3.23 2.97 2.89; N6 1.37 2.62 1.93; C7 0.54 3.41 2.83; H8 0.27 2.82 3.72; H9 -0.39 3.72 2.31; H10 1.07 4.32 3.16; Cl11 -0.16 -0.27 3.26; Al(s) 0.00 0.16 -1.91; Al(s) 1.05 -2.26 -0.68; Al(s) -1.90 1.61 -0.58; Cu(s) 2.03 0.03 -0.30; Al(s) -2.09 -1.47 -0.03; Al(s) 0.99 2.46 0.15"}}, "run_times": ["a search for a fragment's poses with the learned potential PET-MAD (83 atoms): 517 s on 16 vCPUs (AMD EPYC).", "a search for a step's saddles with the learned potential PET-MAD (83 atoms): 753 s on 16 vCPUs (Intel Xeon).", "rev-vdW-DF2 search for a saddle and its ends in our DFT code, with the learned potential PET-MAD choosing the steps (83 atoms): 522 s on 16 vCPUs (AMD EPYC).", "rev-vdW-DF2 relaxation of a slab in our DFT code (72 atoms): 53 s on 16 vCPUs (Intel Xeon).", "rev-vdW-DF2 single point on a slab in our DFT code, with a search for lower electronic states, 3 runs (72 to 83 atoms): 18 to 276 s each on 16 vCPUs (AMD EPYC, Intel Xeon).", "r²SCAN+rVV10 single point on a slab in our DFT code, with a search for lower electronic states, 2 runs (72 to 83 atoms): 152 to 264 s each on 16 vCPUs (Intel Xeon).", "optB88-vdW single point on a slab in our DFT code, with a search for lower electronic states, 2 runs (72 to 83 atoms): 28 to 38 s each on 16 vCPUs (AMD EPYC).", "RPBE single point on a slab in our DFT code, with a search for lower electronic states, 2 runs (72 to 83 atoms): 21 to 34 s each on 16 vCPUs (AMD EPYC, Intel Xeon).", "searches for saddles and their ends with a learned potential, and not DFT (83 atoms): 45 s on one shared H100.", "rev-vdW-DF2 force constants of an adsorbate by finite differences in our DFT code, 2 runs (83 atoms): 397 to 491 s each on 16 vCPUs (AMD EPYC, Intel Xeon)."]}